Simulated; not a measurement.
{"formula": "La6Zn23Ge", "space_group": "Fm-3m", "property": "optical response and colour of a metal", "method": {"name": "r²SCAN", "program": "dft", "known_error": "In our tests on 21 metals, its reflectance near 633 nm missed the measured one by 4 percentage points in the median, but by 19 to 28 in copper, TiN and AuAl₂, and in an earlier test by 38 in VN."}, "notes": ["The spectrum is that of independent particles, without local fields or spin–orbit coupling. The free electrons' damping isn't calculated, but taken as 0.1 eV. The transitions between bands are smeared by 0.1 eV, and their lifetimes, which would smooth peaks and dips, are left out.", "A reflectance is a flat surface's at normal incidence, and the colour is that of its mirror reflection in daylight. They and ε are means over polarisations. The film is free-standing and has that mean ε, and the sunlight is AM1.5G. The sphere is far smaller than the wavelength, and a value for a range is a mean over photon energy.", "r²SCAN misplaces the f levels of La, so the transitions from or to them are unreliable.", "The lowest plasmon is taken as the first energy at which ε₁ rises through zero with an ε₂ under 2, or under 5 if that zero is sharp. The strongest peak of energy loss can lie far higher. Over 8 eV ε₁ often grazes zero, so the plasmon can be many eV wide, and another zero could have counted. Its energy hasn't been tested against measurement."], "structure": {"cell": {"a": 13.169}, "sites": [["La", "24e", 0.2763, 0, 0], ["Zn", "4a", 0, 0, 0], ["Zn", "24d", 0, 0.25, 0.25], ["Zn", "32f", 0.1303, 0.1303, 0.1303], ["Zn", "32f", 0.325, 0.325, 0.325], ["Ge", "4b", 0.5, 0.5, 0.5]], "relaxed_in": "r²SCAN", "starting_structure": "a guess, made by putting other elements into another crystal's structure, and relaxing or resizing it with learned potentials"}, "values": {"unscreened_plasma_energy_of_free_electrons_eV": 2.57, "lowest_plasmon_eV": 12.37, "interband_onset_eV": null, "reflectance_percent": {"450 nm": 63, "550 nm": 65, "633 nm": 63, "650 nm": 63}, "permittivity_at_633_nm": {"ε1": -5.3, "ε2": 30}, "interband_ε2": {"0.5 eV": 84, "0.75 eV": 55, "1 eV": 47, "1.25 eV": 41, "1.5 eV": 33, "2 eV": 30, "3 eV": 12, "5 eV": 6.6}, "plasmonic_quality_−ε1/ε2_at_633_nm": 0.18, "colour_CIELAB": {"L*": 85, "a*": -2, "b*": 2, "C*": 3}, "sunlight_absorbed_by_an_opaque_piece_percent": 35, "daylight_through_a_10_nm_film_percent": 16, "absorption_of_a_small_sphere_in_water_um2_per_um3": {"400 to 700 nm": 13, "700 to 1350 nm": 3.9}, "mean_interband_ε2_from_800_to_2500_nm": 48}, "ground_state": {"method": "r²SCAN", "program": "dft", "energy_above_hull_meV_per_atom": 60, "magnetic_order": "none"}, "notes_on_the_results": {"notes": ["The mean ε₁ first rises through zero at 0.75 eV, but with an ε₂ of 56 that is too damped to count as a plasmon. The lowest zero that is sharp, or has little loss, is the plasmon at 12.37 eV.", "The mean ε₂ of the transitions between bands is already over 1 at 0.3 eV, the lowest energy that is looked at, so no onset is given. A clear window, in which it stays under 1 just above the plasmon, is looked for only where the plasmon lies under 5 eV.", "The absorption of a small sphere of it in water has no strong, clear peak between 0.5 and 5 eV, but rises to 79 μm² per μm³ by 5 eV. The sphere's plasmon needs ε₁ near −3.5 and a small ε₂."]}, "run_times": {"this_property": ["r²SCAN single point with independent-particle optics (30 atoms, 5×5×5 k-mesh, 416 bands, k·p interpolation between the k-points): 6.8 min on 4 vCPUs (Intel Xeon)."]}}